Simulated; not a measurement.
{"formula": "Ba4Sr3Ag", "space_group": "P4/mmm", "property": "relaxed structure and formation energy", "method": {"name": "r²SCAN", "program": "dft", "known_error": "On alloys and other crystals with few anions or none in our tests, it missed measured formation enthalpies by 0.05 eV per atom and volumes by 1.5% on average. Its competing phases and elements may have used any of our builds. Put on one zero, their energies agreed within 0.13 meV per atom in nine of ten, but about one magnetic run in fifty ended in another state."}, "notes": ["A learned potential took the relaxation's first steps, and DFT finished it. No distortion of lower symmetry was looked for, except any that an order of spins or orbitals brings, so the crystal may be unstable against one.", "In our tests the cohesive energies of 22 transition metals missed by 0.4 eV per atom on average, and a compound carries its elements' errors in proportion.", "The states at the Fermi level are averaged over about 0.1 eV.", "A label such as Ba1 counts that element's sites, in the structure's order.", "Our list of phases has no other structure of this formula, so none was compared."], "structure": {"cell": {"a": 4.179, "c": 24.889}, "sites": [["Ba", "2g", 0, 0, 0.1408], ["Ba", "2g", 0, 0, 0.4221], ["Sr", "1c", 0.5, 0.5, 0], ["Sr", "2h", 0.5, 0.5, 0.2811], ["Ag", "1d", 0.5, 0.5, 0.5]], "relaxed_in": "r²SCAN", "before_relaxation": {"source": "a calculated one from the Alexandria database", "space_group": "P4/mmm", "cell": {"a": 4.25, "c": 23.52}, "sites": [["Ba", "2g", 0, 0, 0.1383], ["Ba", "2g", 0, 0, 0.417], ["Sr", "1c", 0.5, 0.5, 0], ["Sr", "2h", 0.5, 0.5, 0.2762], ["Ag", "1d", 0.5, 0.5, 0.5]]}}, "values": {"formation_energy_eV_per_atom": null, "energy_above_hull_meV_per_atom": null, "cohesive_energy_eV_per_atom": 2.13, "band_gap_eV": 0.0, "states_at_fermi_level_per_eV_per_atom": 0.59, "unenhanced_sommerfeld_coefficient_mJ_per_K2_per_mol_of_atoms": 1.4, "density_g_per_cm3": 3.51, "volume_Å3_per_atom": 54.33, "magnetic_order": "antiferromagnetic", "kind_of_order_is_decided_in_this_method": true, "net_moment_μB_per_formula_unit": 0.0, "dimensions_of_bonding": 3, "is_polar": false, "nearest_neighbours_Å": {"Ba–Ag": 3.53, "Ba–Ba": 3.88, "Sr–Sr": 4.18}, "neighbours": {"Ba1": "4 Ba at 4.18 Å and 8 Sr (4 at 4.57 and 4 at 4.58 Å) [cuboctahedron]", "Ba2": "4 Ag at 3.53 Å, 5 Ba (1 at 3.88 and 4 at 4.18 Å) and 4 Sr at 4.59 Å", "Sr1": "4 Sr at 4.18 Å and 8 Ba at 4.58 Å [cuboctahedron]", "Sr2": "4 Sr at 4.18 Å and 8 Ba (4 at 4.57 and 4 at 4.59 Å) [cuboctahedron]", "Ag": "8 Ba at 3.53 Å [cube]"}, "lowest_mixture_of_other_formulas": null, "energy_above_that_mixture_meV_per_atom": null}, "notes_on_the_results": {"notes": ["The hull is built from a list of measured and predicted phases of these elements, in the same method. Most of those were relaxed by a learned potential and then loosely by DFT, which in a few left the potential's cell as it was. Unlike the crystal, the competing phases and elements weren't searched for opposed orders of spins that no one atom holds, which could lower some of them.", "The formation energy is relative to bcc Ba, fcc Sr (ferromagnetic in r²SCAN, unlike the real metal; the moments lower that metal by about 8 meV per Sr atom) and fcc Ag. The magnetic state that is counted for Sr and Ba may not be the lowest in this method, and a lower one would raise the formation energy.", "Each spin is spread over several atoms or lies between them. The spin density's absolute value adds up to 3.56 μB per formula unit, and the moments within atomic spheres, without their signs, to 0.07. The state that counts as parallel spins has a net moment of 0.67 μB per formula unit, though part of that state's own spin density is opposed, so that its absolute value adds up to 3.62. DFT often gives a metal weak moments that the real one lacks, so this one's may not be real."]}, "run_times": {"relaxation_and_ground_state": ["The learned potential PET-MAD, first guess at the structure, which DFT may not use (8 atoms): 18 s on 4 vCPUs (AMD EPYC).", "r²SCAN single point, 10 runs: from 11 s (8 atoms, 72 k-points, light settings) to 80 s (16 atoms, 36 k-points, spin-polarised, light settings) on 4 vCPUs (AMD EPYC), summing to 6.5 min.", "r²SCAN single point, 3 runs (16 atoms, spin-polarised, light settings): from 22 s (49 k-points) to 41 s (50 k-points) on 16 vCPUs (AMD EPYC), summing to 85 s.", "r²SCAN relaxation, 3 runs (8 atoms): from 17 s (196 k-points, 4 steps) to 51 s (196 k-points, spin-polarised, 4 steps) on 16 vCPUs (AMD EPYC), summing to 1.7 min.", "r²SCAN relaxation (8 atoms, 98 k-points, 5 steps): 27 s on 4 vCPUs (AMD EPYC).", "r²SCAN single point, 32 runs: from 13 s (8 atoms, 72 k-points, light settings) to 34 min (16 atoms, 50 k-points, spin-polarised, light settings) on 4 vCPUs (Intel Xeon), summing to 2.0 h.", "r²SCAN relaxation, 3 runs (8 atoms, spin-polarised): from 1.9 min (50 k-points, 4 steps) to 9.1 min (196 k-points, 3 steps) on 4 vCPUs (Intel Xeon), summing to 19 min.", "r²SCAN single point with band energies (8 atoms, 196 k-points, bands at 75 k-points, spin-polarised): 7.8 min on 4 vCPUs (Intel Xeon).", "Together these used 11 vCPU-hours."]}}